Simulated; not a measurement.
{"formula": "InGeTe3", "space_group": "P-31m", "property": "shifts of the vibrations at Γ with pressure", "method": {"name": "harmonic modes at Γ, from force constants by displacements in r²SCAN+rVV10, in cells with 2% less and more volume, with the shape and atoms relaxed", "program": "The DFT code, with our own scripts for the modes and their slopes", "known_error": "In our tests on 14 insulators without moments, half of 62 measured slopes, all under 10 cm⁻¹ per GPa, were met within 0.4, and nine in ten within 1.1."}, "notes": ["A Grüneisen parameter is −d ln ν/d ln V, and a slope is that times the frequency over the bulk modulus, both at zero pressure and 0 K.", "Under 50 cm⁻¹ neither a Grüneisen parameter nor a slope counts as a value, since a small error in the forces can change them much.", "In our tests, two codes' Grüneisen parameters differed by up to 0.15 for lines above 170 cm⁻¹, and mostly by up to 0.4 for those from 90 to 150, and none under 90 was compared. For a line near 90 cm⁻¹ that pressure softens fast, they were −5.9 and −4.4.", "Polar modes are taken at their transverse frequencies.", "The values leave out spin–orbit coupling.", "The remaining notes are on the crystal's structure and ground state.", "Without spin–orbit coupling, a narrow gap in r²SCAN+rVV10 of a compound of Sb, Te, Hg or Tl can be too wide as well as too narrow.", "With spin–orbit coupling a gap in r²SCAN+rVV10 is usually too narrow, so it needn't be nearer the real one than the gap without."], "structure": {"cell": {"a": 7.145, "c": 7.215}, "sites": [["In", "2c", "1/3", "2/3", 0], ["Ge", "2e", 0, 0, 0.1667], ["Te", "6k", 0.3468, 0, 0.2639]], "relaxed_in": "r²SCAN+rVV10", "starting_structure": "a calculated one, made by putting other elements into a structure from the Materials Project or the Crystallography Open Database and relaxing it with the learned potential PET-OMat"}, "values": {"highest_mode_slope_cm-1_per_GPa": 4.2, "highest_mode_gruneisen_parameter": 0.33, "least_gruneisen_parameter_of_modes_from_50_cm-1": -0.4, "modes": [{"frequency_cm-1": 34, "symmetry": "A2g", "allowed_in": "neither Raman nor infrared", "gruneisen_parameter": null, "slope_cm-1_per_GPa": null, "kinetic_energy_and_motion": "Te 58%, In 42%; turns Ge₂Te₆ groups"}, {"frequency_cm-1": 57, "symmetry": "A2u", "allowed_in": "infrared", "gruneisen_parameter": -0.4, "slope_cm-1_per_GPa": -0.9, "kinetic_energy_and_motion": "Ge 52%, Te 29%, In 19%; bends Ge₂Te₆ groups"}, {"frequency_cm-1": 58, "symmetry": "Eg", "allowed_in": "Raman", "gruneisen_parameter": 1.3, "slope_cm-1_per_GPa": 3.3, "kinetic_energy_and_motion": "Te 73%, In 19%; turns Ge₂Te₆ groups"}, {"frequency_cm-1": 69, "symmetry": "Eu", "allowed_in": "infrared", "gruneisen_parameter": 0.0, "slope_cm-1_per_GPa": 0.0, "kinetic_energy_and_motion": "Te 60%, In 29%; bends Ge₂Te₆ groups"}, {"frequency_cm-1": 78, "symmetry": "Eg", "allowed_in": "Raman", "gruneisen_parameter": 0.1, "slope_cm-1_per_GPa": 0.5, "kinetic_energy_and_motion": "Te 69%, In 26%; bends Ge₂Te₆ groups"}, {"frequency_cm-1": 91, "symmetry": "Eu", "allowed_in": "infrared", "gruneisen_parameter": 1.1, "slope_cm-1_per_GPa": 4.4, "kinetic_energy_and_motion": "Te 82%, In 17%; bends Ge₂Te₆ groups"}, {"frequency_cm-1": 94, "symmetry": "A1u", "allowed_in": "neither Raman nor infrared", "gruneisen_parameter": 0.8, "slope_cm-1_per_GPa": 3.5, "kinetic_energy_and_motion": "Te 100%; bends Ge₂Te₆ groups"}, {"frequency_cm-1": 99, "symmetry": "Eg", "allowed_in": "Raman", "gruneisen_parameter": 0.6, "slope_cm-1_per_GPa": 2.8, "kinetic_energy_and_motion": "Te 82%; bends Ge₂Te₆ groups"}, {"frequency_cm-1": 108, "symmetry": "Eu", "allowed_in": "infrared", "gruneisen_parameter": 0.6, "slope_cm-1_per_GPa": 3.0, "kinetic_energy_and_motion": "Te 62%, In 35%; bends Ge₂Te₆ groups"}, {"frequency_cm-1": 110, "symmetry": "A1g", "allowed_in": "Raman", "gruneisen_parameter": 0.8, "slope_cm-1_per_GPa": 3.7, "kinetic_energy_and_motion": "Te 100%; bends Ge₂Te₆ groups"}, {"frequency_cm-1": 115, "symmetry": "A2g", "allowed_in": "neither Raman nor infrared", "gruneisen_parameter": 0.9, "slope_cm-1_per_GPa": 4.7, "kinetic_energy_and_motion": "In 58%, Te 42%; stretches In–Te"}, {"frequency_cm-1": 119, "symmetry": "Eg", "allowed_in": "Raman", "gruneisen_parameter": 0.7, "slope_cm-1_per_GPa": 3.5, "kinetic_energy_and_motion": "In 50%, Te 50%; stretches In–Te"}, {"frequency_cm-1": 138, "symmetry": "A1g", "allowed_in": "Raman", "gruneisen_parameter": 0.6, "slope_cm-1_per_GPa": 3.7, "kinetic_energy_and_motion": "Te 97%; stretches Ge–Te symmetrically"}, {"frequency_cm-1": 146, "symmetry": "A2u", "allowed_in": "infrared", "gruneisen_parameter": 0.6, "slope_cm-1_per_GPa": 4.0, "kinetic_energy_and_motion": "Te 60%, In 36%; stretches In–Te"}, {"frequency_cm-1": 180, "symmetry": "A2u", "allowed_in": "infrared", "gruneisen_parameter": 0.2, "slope_cm-1_per_GPa": 1.6, "kinetic_energy_and_motion": "Te 44%, Ge 31%, In 25%; stretches Ge–Te symmetrically"}, {"frequency_cm-1": 232, "symmetry": "Eg", "allowed_in": "Raman", "gruneisen_parameter": 0.38, "slope_cm-1_per_GPa": 3.9, "kinetic_energy_and_motion": "Ge 73%, Te 26%; stretches Ge–Te antisymmetrically"}, {"frequency_cm-1": 235, "symmetry": "Eu", "allowed_in": "infrared", "gruneisen_parameter": 0.39, "slope_cm-1_per_GPa": 4.1, "kinetic_energy_and_motion": "Ge 71%, Te 29%; stretches Ge–Te antisymmetrically"}, {"frequency_cm-1": 286, "symmetry": "A1g", "allowed_in": "Raman", "gruneisen_parameter": 0.33, "slope_cm-1_per_GPa": 4.2, "kinetic_energy_and_motion": "Ge 97%; stretches Ge–Ge"}], "bulk_modulus_GPa": 23, "percent_change_of_axes_for_1_percent_of_volume": {"a": 0.15, "c": 0.71}}, "ground_state": {"method": "r²SCAN+rVV10", "program": "dft", "energy_above_hull_meV_per_atom": 0, "magnetic_order": "none"}, "notes_on_the_results": {"notes": ["A separate calculation of its harmonic spectrum, by frozen waves, found no imaginary mode at its own wavevectors."]}, "run_times": {"this_property": ["r²SCAN+rVV10 relaxation in a fixed cell, 5 runs (10 atoms, 150 k-points): from 8 s (3 steps) to 13 s (4 steps) on 16 vCPUs (AMD EPYC), summing to 53 s.", "r²SCAN+rVV10 finite-difference Γ-point phonons with their ground state, 4 runs (10 atoms): from 53 s (81 k-points) to 2.4 min (7×7×7 k-mesh) on 16 vCPUs (AMD EPYC), summing to 7.6 min.", "Together these used 2.3 vCPU-hours."]}}